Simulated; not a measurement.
{"formula": "ScAlTeO6", "space_group": "P-31c", "property": "point defect", "of": {"defect": "Fe on Sc's site"}, "method": {"name": "HSE06 supercell at one k-point, with the atoms held where r²SCAN left them after a search in PBEsol, and corrected for its size", "program": "VASP 6.6.1, with our DFT code for the band gap and the permittivities, and pydefect 0.10.1 for the correction", "known_error": "Twelve levels of V to Ni in five semiconductors, none an oxide or halide, lay 0.2 eV too near the valence band on average and up to 0.75."}, "notes": ["Charges from +3 to −3 were calculated, in a supercell of 72 atoms whose images lie 9.9 Å apart. There, at one mean-value k-point, away from Γ, VASP relaxed 35 defect structures with PBEsol, and then, with r²SCAN, the best at each charge that the defect held. A relaxation stops, often at its first step in the second functional, once it is predicted to gain under 4 meV more in the first or 8 meV in the second, and that gain is counted. One that runs out of steps may have up to 50 meV left. The size correction (after Kumagai and Oba) uses a static permittivity of 13.3 to 13.4 by axis.", "VASP then ran HSE06 on six of the defect's structures and on the perfect cell, with the atoms held. Those are the states that were stable in r²SCAN or might become so, with any other spin that lay lowest in PBEsol but that neither of the two could hold, and the hybrid hasn't tested any other charge. The valence-band top is the perfect cell's highest level, moved by r²SCAN's step from its k-point to the true top, and the gap of 5.3 eV is HSE06's by our DFT code. These values leave out spin–orbit coupling, which hardly changes the ground state's gap.", "The remaining notes are on the crystal's structure and ground state.", "The gap in r²SCAN is typically 20 to 30% too narrow, by our tests."], "caution": "Some of these results are doubtful; see the notes after them.", "structure": {"cell": {"a": 4.957, "c": 9.149}, "sites": [["Sc", "2b", 0, 0, 0], ["Al", "2c", "1/3", "2/3", 0.25], ["Te", "2d", "2/3", "1/3", 0.25], ["O", "12i", 0.0026, 0.355, 0.1361]], "relaxed_in": "r²SCAN", "starting_structure": "a calculated one from the Alexandria database"}, "values": {"stable_charges": null, "transition_levels": null}, "ground_state": {"method": "r²SCAN", "program": "our DFT code", "energy_above_hull_meV_per_atom": 24, "magnetic_order": "none"}, "notes_on_the_results": {"notes": ["Its levels in HSE06 aren't settled, since not every run finished soundly.", "Counting from the valence-band top, the study from r²SCAN's energies, in the same gap, has (+2/0) unsettled at 0.61 eV; (0/−1) at 3.42 eV; (−1/−3) at 4.47 eV.", "These further numbers aren't settled. By HSE06's own states, at +3, +2, 0, −1 and −3, (0/−1) lies 2.26 eV below the conduction-band bottom, and (−1/−3) lies 0.88 eV below the conduction-band bottom."]}, "run_times": {"this_property": ["Our DFT code, r²SCAN single point (18 atoms, 75 k-points): 7 s on 4 vCPUs (AMD EPYC).", "Our DFT code, HSE06 single point with band energies (18 atoms, 32 k-points, bands at 3 k-points): 35 s on 16 vCPUs (AMD EPYC).", "Our DFT code, r²SCAN single point with band energies (18 atoms, 144 k-points, bands at 4 k-points): 12 s on 4 vCPUs (AMD EPYC).", "Our DFT code, r²SCAN DFPT Γ-point phonons, permittivity and Born charges with their ground state (18 atoms, 75 k-points, further k-points of its own for the field's response): 35 s on 16 vCPUs (AMD EPYC).", "pydefect, finite-size charge corrections, 40 runs: 1 to 3 s each on 4 vCPUs, summing to 86 s.", "Its runs, timed or not, include those on the perfect crystal, and the semilocal search for the defect's structures."]}}